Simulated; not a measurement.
{"formula": "SnGe4Te4Se", "space_group": "R3m", "property": "dielectric response", "method": {"name": "r²SCAN perturbation theory for the field, and r²SCAN+rVV10 finite displacements for the vibrations, at 0 K", "program": "dft", "known_error": "In our tests against measurements, in r²SCAN, electronic permittivities of main-group and closed-shell compounds were typically 4% too high (65 crystals), and static ones over 40 were from 6 to 130% too high, the largest worst (8, mostly measured at room temperature)."}, "notes": ["In our tests on crystals that have gaps under 1.5 eV and no Pb or Bi, the electronic permittivity was up to 40% off.", "The indices and the reflectance, at normal incidence, hold well below the gap and above the vibrations, and the polarisability is by Clausius and Mossotti's relation. A single permittivity is a mean over directions, and the single index and the reflectance follow from the mean electronic permittivity. The principal indices are listed lowest first, and the birefringence is their spread.", "Tensors have x along a and y in the plane of a and b, and a Born tensor is that of the atom at its site's listed position, with a row for each direction of the field. An element's sites are numbered in the structure's order.", "The listed frequencies are harmonic, at Γ and transverse, with each degenerate set given once. Stability away from Γ wasn't calculated.", "The static permittivity is for a cell that keeps its shape, so it leaves out any part from a piezoelectric strain.", "The values leave out spin–orbit coupling.", "The remaining notes are on the crystal's structure and ground state.", "Without spin–orbit coupling, a narrow gap in r²SCAN+rVV10 of a compound of Sb, Te, Hg or Tl can be too wide as well as too narrow."], "caution": "Some of these results are doubtful; see the notes after them.", "structure": {"cell": {"a": 4.179, "c": 54.037}, "sites": [["Sn", "3a", 0, 0, 0], ["Ge", "3a", 0, 0, 0.1965], ["Ge", "3a", 0, 0, 0.3971], ["Ge", "3a", 0, 0, 0.5959], ["Ge", "3a", 0, 0, 0.7969], ["Te", "3a", 0, 0, 0.0909], ["Te", "3a", 0, 0, 0.2897], ["Te", "3a", 0, 0, 0.4907], ["Te", "3a", 0, 0, 0.8902], ["Se", "3a", 0, 0, 0.6934]], "relaxed_in": "r²SCAN+rVV10", "starting_structure": "a calculated one from the Materials Project"}, "values": {"static_permittivity": 84.2, "electronic_permittivity": 34.1, "ionic_permittivity": 50.1, "refractive_index": 5.84, "principal_refractive_indices": [5.429, 6.033, 6.033], "birefringence": 0.603, "reflectance_below_the_gap": 0.501, "electronic_polarisability_Å3_per_formula_unit": 59.6, "static_permittivity_tensor": [[106, 0, 0], [0, 106, 0], [0, 0, 40.4]], "electronic_permittivity_tensor": [[36.4, 0, 0], [0, 36.4, 0], [0, 0, 29.5]], "born_charges_e": [{"site": "Sn", "mean": 4.62, "tensor": [[5.01, 0, 0], [0, 5.01, 0], [0, 0, 3.83]]}, {"site": "Ge1", "mean": 4.94, "tensor": [[5.84, 0, 0], [0, 5.84, 0], [0, 0, 3.14]]}, {"site": "Ge2", "mean": 4.5, "tensor": [[5.07, 0, 0], [0, 5.07, 0], [0, 0, 3.35]]}, {"site": "Ge3", "mean": 4.74, "tensor": [[5.61, 0, 0], [0, 5.61, 0], [0, 0, 2.99]]}, {"site": "Ge4", "mean": 4.86, "tensor": [[5.7, 0, 0], [0, 5.7, 0], [0, 0, 3.18]]}, {"site": "Te1", "mean": -4.43, "tensor": [[-5.13, 0, 0], [0, -5.13, 0], [0, 0, -3.03]]}, {"site": "Te2", "mean": -4.45, "tensor": [[-5.16, 0, 0], [0, -5.16, 0], [0, 0, -3.04]]}, {"site": "Te3", "mean": -4.81, "tensor": [[-5.67, 0, 0], [0, -5.67, 0], [0, 0, -3.1]]}, {"site": "Te4", "mean": -4.81, "tensor": [[-5.67, 0, 0], [0, -5.67, 0], [0, 0, -3.09]]}, {"site": "Se", "mean": -5.16, "tensor": [[-5.63, 0, 0], [0, -5.63, 0], [0, 0, -4.24]]}], "infrared_active_frequencies_cm-1": [36, 38, 49, 51, 59, 64, 83, 85, 93, 126, 129, 141, 144, 147, 174, 178, 181, 184], "permittivity_that_each_adds": [0.11, 1.36, 0.0, 0.01, 0.04, 0.07, 0.0, 0.0, 44.8, 0.0, 0.01, 3.63, 0.01, 0.0, 0.0, 0.0, 0.0, 0.0], "other_optical_frequencies_cm-1": [], "highest_polar_longitudinal_frequency_cm-1": 184}, "ground_state": {"method": "r²SCAN+rVV10", "program": "dft", "energy_above_hull_meV_per_atom": 33, "magnetic_order": "none"}, "notes_on_the_results": {"notes": ["The least direct gap is only 0.68 eV in r²SCAN+rVV10, whose gaps are usually too narrow, so the electronic permittivity and the figures that grow with it may be too large. In our tests r²SCAN's ε∞ was 7% above measurement in GaAs, but 29% in Cu₂O, whose band edge has d states.", "Of the 50.1 that the ions add to the mean permittivity, 44.8 comes from the vibration at 93 cm⁻¹ (kinetic energy 50% Ge, 31% Te and 11% Se). The lowest vibration that adds 0.1 or more is at 36 cm⁻¹ (49% Te and 41% Ge), and adds 0.11. The polar vibrations' mean frequency, weighted by what each adds and taken over inverse squares, is 88 cm⁻¹.", "The lowest optical vibration's kinetic energy is 49% Te and 41% Ge, and the highest one's 74% Ge and 25% Te."]}, "run_times": {"this_property": ["r²SCAN+rVV10 finite-difference Γ-point phonons with their ground state (10 atoms, 169 k-points): 6.9 min on 4 vCPUs (Intel Xeon 6975P-C).", "r²SCAN DFPT permittivity and Born charges with their ground state (10 atoms, 169 k-points, 289-point k-mesh for the density and further k-points of its own for the field's response): 16 min on 4 vCPUs (Intel Xeon Platinum 8259CL).", "Together these used 92 vCPU-minutes."]}}